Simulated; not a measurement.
{"series": "The ions of La(vinyl)₃₋ₙClₙ, in the gas", "what_changes": "the number of vinyl ligands that Cl replaces, n", "about": "These values are gathered from the members' own records, and the series may have further members that aren't given here. A pair of members is compared in the methods that have both. The methods disagree on it if two put it in opposite orders, each by more than any stated margin, and it's otherwise too close to tell if one is within that margin. Signs are counted likewise. A percentage is null where the mean size is within the margin. Agreement between methods doesn't show that they're right.", "quantities": [{"quantity": "the vertical ionisation energy, in eV", "methods_and_checks": ["Single points in PySCF, in a triple-zeta basis with diffuse functions (quadruple zeta for CCSD(T)), on ωB97X-D3(BJ) structures, with a shared spin–orbit shift and, unless the value is vertical, zero-point energy. A member may never have been made. The check that follows covers only the members that are marked as within it. On 24 measured vertical ionisation energies of transition metals' compounds (d⁰ and d¹⁰ halides and oxides, metallocenes and two carbonyls), ωB97M-V is off by a mean of 0.22 eV (2.3%), which passes the limit of 5% that was set beforehand, as do its trends."], "members": [{"member": "La(vinyl)3", "note": "La(vinyl)3 has 3 further La–C contacts at a bonding distance (2.81, 2.84, 2.85 Å) and 3 further La–H contacts at a bonding distance (2.47, 2.52 Å).", "ωB97M-V": 8.45, "PBE0-D3(BJ)": 8.0, "r²SCAN-D4": 7.72, "B2GP-PLYP-D3(BJ)": 8.36, "CCSD(T)": 8.36}, {"member": "La(vinyl)Cl2", "note": "La(vinyl)Cl2 has 1 further La–C contact at a bonding distance (2.80 Å) and 1 further La–H contact at a bonding distance (2.48 Å).", "ωB97M-V": 9.55, "PBE0-D3(BJ)": 9.32, "r²SCAN-D4": 9.1, "B2GP-PLYP-D3(BJ)": 9.48, "CCSD(T)": 9.5}, {"member": "LaCl3", "note": "It's within the check.", "ωB97M-V": 11.3, "PBE0-D3(BJ)": 10.7, "r²SCAN-D4": 10.38, "B2GP-PLYP-D3(BJ)": 11.04, "CCSD(T)": 11.32}], "agreement": {"margin": 0.05, "all methods": {"on_each_member's_sign": {"agree": 3, "disagree": 0}, "on_each_pair's_order": {"agree": 3, "disagree": 0}}, "PBE0-D3(BJ) against ωB97M-V": {"on_each_member's_sign": {"agree": 3, "disagree": 0}, "on_each_pair's_order": {"agree": 3, "disagree": 0}, "mean_difference": -0.427, "mean_absolute_difference_as_percent_of_the_mean_size": 4.4, "mean_absolute_difference_in_changes_between_members_as_percent_of_their_mean_size": 13.0}, "r²SCAN-D4 against ωB97M-V": {"on_each_member's_sign": {"agree": 3, "disagree": 0}, "on_each_pair's_order": {"agree": 3, "disagree": 0}, "mean_difference": -0.7, "mean_absolute_difference_as_percent_of_the_mean_size": 7.2, "mean_absolute_difference_in_changes_between_members_as_percent_of_their_mean_size": 16.5}, "B2GP-PLYP-D3(BJ) against ωB97M-V": {"on_each_member's_sign": {"agree": 3, "disagree": 0}, "on_each_pair's_order": {"agree": 3, "disagree": 0}, "mean_difference": -0.14, "mean_absolute_difference_as_percent_of_the_mean_size": 1.4, "mean_absolute_difference_in_changes_between_members_as_percent_of_their_mean_size": 6.7}, "CCSD(T) against ωB97M-V": {"on_each_member's_sign": {"agree": 3, "disagree": 0}, "on_each_pair's_order": {"agree": 3, "disagree": 0}, "mean_difference": -0.04, "mean_absolute_difference_as_percent_of_the_mean_size": 0.5, "mean_absolute_difference_in_changes_between_members_as_percent_of_their_mean_size": 3.9}}}, {"quantity": "the adiabatic ionisation energy, in eV", "methods_and_checks": ["Single points in PySCF, in a triple-zeta basis with diffuse functions (quadruple zeta for CCSD(T)), on ωB97X-D3(BJ) structures, with a shared spin–orbit shift and, unless the value is vertical, zero-point energy. A member may never have been made. Each ion has the lowest form that any start reached. Other isomers weren't searched for, and may lie lower. The check that follows covers only the members that are marked as within it. On 23 measured adiabatic ionisation energies of transition metals' compounds (small oxides, carbonyls, Cp compounds and three monofluorides), ωB97M-V is off by a mean of 0.22 eV (2.9%), which passes the limit of 5% that was set beforehand, as do its trends."], "members": [{"member": "La(vinyl)3", "note": "La(vinyl)3 has 3 further La–C contacts at a bonding distance (2.81, 2.84, 2.85 Å) and 3 further La–H contacts at a bonding distance (2.47, 2.52 Å). La(vinyl)3⁺ has 1 new C–C contact at a bonding distance (1.43 Å). So this value isn't comparable with an intact ion's.", "ωB97M-V": 4.7, "PBE0-D3(BJ)": 4.33, "r²SCAN-D4": 4.38, "B2GP-PLYP-D3(BJ)": 4.61, "CCSD(T)": 4.74}, {"member": "La(vinyl)Cl2", "note": "La(vinyl)Cl2 has 1 further La–C contact at a bonding distance (2.80 Å) and 1 further La–H contact at a bonding distance (2.48 Å). La(vinyl)Cl2⁺ has 1 stretched or broken La–H bond (3.37 Å). So this value isn't comparable with an intact ion's.", "ωB97M-V": 8.3, "PBE0-D3(BJ)": 8.16, "r²SCAN-D4": 8.04, "B2GP-PLYP-D3(BJ)": 8.25, "CCSD(T)": 8.32}, {"member": "LaCl3", "ωB97M-V": 10.12, "PBE0-D3(BJ)": 9.94, "r²SCAN-D4": 9.87, "B2GP-PLYP-D3(BJ)": 10.11, "CCSD(T)": 10.2}], "agreement": {"margin": 0.05, "all methods": {"on_each_member's_sign": {"agree": 3, "disagree": 0}, "on_each_pair's_order": {"agree": 3, "disagree": 0}}, "PBE0-D3(BJ) against ωB97M-V": {"on_each_member's_sign": {"agree": 3, "disagree": 0}, "on_each_pair's_order": {"agree": 3, "disagree": 0}, "mean_difference": -0.23, "mean_absolute_difference_as_percent_of_the_mean_size": 3.0, "mean_absolute_difference_in_changes_between_members_as_percent_of_their_mean_size": 4.2}, "r²SCAN-D4 against ωB97M-V": {"on_each_member's_sign": {"agree": 3, "disagree": 0}, "on_each_pair's_order": {"agree": 3, "disagree": 0}, "mean_difference": -0.277, "mean_absolute_difference_as_percent_of_the_mean_size": 3.6, "mean_absolute_difference_in_changes_between_members_as_percent_of_their_mean_size": 1.3}, "B2GP-PLYP-D3(BJ) against ωB97M-V": {"on_each_member's_sign": {"agree": 3, "disagree": 0}, "on_each_pair's_order": {"agree": 3, "disagree": 0}, "mean_difference": -0.05, "mean_absolute_difference_as_percent_of_the_mean_size": 0.6, "mean_absolute_difference_in_changes_between_members_as_percent_of_their_mean_size": 1.5}, "CCSD(T) against ωB97M-V": {"on_each_member's_sign": {"agree": 3, "disagree": 0}, "on_each_pair's_order": {"agree": 3, "disagree": 0}, "mean_difference": 0.0467, "mean_absolute_difference_as_percent_of_the_mean_size": 0.6, "mean_absolute_difference_in_changes_between_members_as_percent_of_their_mean_size": 1.1}}}, {"quantity": "the adiabatic electron affinity, in eV", "methods_and_checks": ["Single points in PySCF, in a triple-zeta basis with diffuse functions (quadruple zeta for CCSD(T)), on ωB97X-D3(BJ) structures, with a shared spin–orbit shift and, unless the value is vertical, zero-point energy. A member may never have been made. Each ion has the lowest form that any start reached. Other isomers weren't searched for, and may lie lower. The check that follows covers only the members that are marked as within it. On 36 measured adiabatic electron affinities of transition metals' compounds (mostly oxides and carbonyls, with only two halides), ωB97M-V is off by a mean of 0.20 eV (9.8%), which passes the limit of 12% that was set beforehand, as do its trends."], "members": [{"member": "La(vinyl)3", "note": "La(vinyl)3 has 3 further La–C contacts at a bonding distance (2.81, 2.84, 2.85 Å) and 3 further La–H contacts at a bonding distance (2.47, 2.52 Å).", "ωB97M-V": 0.31, "PBE0-D3(BJ)": 0.48, "r²SCAN-D4": 0.51, "B2GP-PLYP-D3(BJ)": 0.43, "CCSD(T)": 0.49}, {"member": "La(vinyl)Cl2", "note": "La(vinyl)Cl2 has 1 further La–C contact at a bonding distance (2.80 Å) and 1 further La–H contact at a bonding distance (2.48 Å).", "ωB97M-V": 0.97, "PBE0-D3(BJ)": 1.09, "r²SCAN-D4": 1.13, "B2GP-PLYP-D3(BJ)": 1.08, "CCSD(T)": 1.13}, {"member": "LaCl3", "ωB97M-V": 1.35, "PBE0-D3(BJ)": 1.46, "r²SCAN-D4": 1.49, "B2GP-PLYP-D3(BJ)": 1.47, "CCSD(T)": 1.49}], "agreement": {"margin": 0.05, "all methods": {"on_each_member's_sign": {"agree": 3, "disagree": 0}, "on_each_pair's_order": {"agree": 3, "disagree": 0}}, "PBE0-D3(BJ) against ωB97M-V": {"on_each_member's_sign": {"agree": 3, "disagree": 0}, "on_each_pair's_order": {"agree": 3, "disagree": 0}, "mean_difference": 0.133, "mean_absolute_difference_as_percent_of_the_mean_size": 15.2, "mean_absolute_difference_in_changes_between_members_as_percent_of_their_mean_size": 5.8}, "r²SCAN-D4 against ωB97M-V": {"on_each_member's_sign": {"agree": 3, "disagree": 0}, "on_each_pair's_order": {"agree": 3, "disagree": 0}, "mean_difference": 0.167, "mean_absolute_difference_as_percent_of_the_mean_size": 19.0, "mean_absolute_difference_in_changes_between_members_as_percent_of_their_mean_size": 5.8}, "B2GP-PLYP-D3(BJ) against ωB97M-V": {"on_each_member's_sign": {"agree": 3, "disagree": 0}, "on_each_pair's_order": {"agree": 3, "disagree": 0}, "mean_difference": 0.117, "mean_absolute_difference_as_percent_of_the_mean_size": 13.3, "mean_absolute_difference_in_changes_between_members_as_percent_of_their_mean_size": 1.0}, "CCSD(T) against ωB97M-V": {"on_each_member's_sign": {"agree": 3, "disagree": 0}, "on_each_pair's_order": {"agree": 3, "disagree": 0}, "mean_difference": 0.16, "mean_absolute_difference_as_percent_of_the_mean_size": 18.3, "mean_absolute_difference_in_changes_between_members_as_percent_of_their_mean_size": 3.8}}}, {"quantity": "the peak of the total cross section for ionisation by electrons, in Å²", "methods_and_checks": ["The binary-encounter-Bethe (BEB) model, on PySCF's Hartree–Fock orbitals with its threshold moved to DFT's ionisation energy, or on G₀W₀'s levels from ωB97X-D3(BJ). Both have core potentials beyond Ne. On 1 measured peak cross section of a transition metal's compound, BEB on Hartree–Fock's levels is off by 0.30 Å² (2.0%), but that is too few to judge."], "members": [{"member": "La(vinyl)3", "note": "La(vinyl)3 has 3 further La–C contacts at a bonding distance (2.81, 2.84, 2.85 Å) and 3 further La–H contacts at a bonding distance (2.47, 2.52 Å).", "BEB on Hartree–Fock's levels": 20.5, "BEB on G₀W₀'s levels": 22.8}, {"member": "La(vinyl)Cl2", "note": "La(vinyl)Cl2 has 1 further La–C contact at a bonding distance (2.80 Å) and 1 further La–H contact at a bonding distance (2.48 Å).", "BEB on Hartree–Fock's levels": 16.2, "BEB on G₀W₀'s levels": 18.0}, {"member": "LaCl3", "BEB on Hartree–Fock's levels": 14.4, "BEB on G₀W₀'s levels": 15.9}], "agreement": {"BEB on G₀W₀'s levels against BEB on Hartree–Fock's levels": {"on_each_member's_sign": {"agree": 3, "disagree": 0}, "on_each_pair's_order": {"agree": 3, "disagree": 0}, "mean_difference": 1.87, "mean_absolute_difference_as_percent_of_the_mean_size": 11.0, "mean_absolute_difference_in_changes_between_members_as_percent_of_their_mean_size": 13.1}}}, {"quantity": "the mean static electronic polarisability, in Å³", "methods_and_checks": ["ωB97M-V without its VV10 term, in PySCF, with all electrons in x2c-TZVPPall and diffuse functions. The polarisability is the electronic part alone, from the dipole in small static fields. The check that follows covers only the members that are marked as within it. On 16 measured polarisabilities (of hydrides, halides, three metallocenes and OsO4), ωB97M-V is off by a mean of 0.31 Å³ (3.6%), which passes the limit of 6% that was set beforehand, as do its trends."], "members": [{"member": "La(vinyl)3", "note": "La(vinyl)3 has 3 further La–C contacts at a bonding distance (2.81, 2.84, 2.85 Å) and 3 further La–H contacts at a bonding distance (2.47, 2.52 Å).", "ωB97M-V": 18.1}, {"member": "La(vinyl)Cl2", "note": "La(vinyl)Cl2 has 1 further La–C contact at a bonding distance (2.80 Å) and 1 further La–H contact at a bonding distance (2.48 Å).", "ωB97M-V": 14.5}, {"member": "LaCl3", "ωB97M-V": 12.9}]}]}